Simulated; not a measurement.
{"formula": "K3Cr2P3S12", "space_group": "P2_1/c", "property": "relaxed structure and formation energy", "method": {"name": "r²SCAN+rVV10", "program": "dft"}, "notes": ["The hull is built from a list of measured and predicted phases of these elements, in the same method. Most of those were relaxed by a learned potential and then loosely by DFT, which in a few left the potential's cell as it was.", "In our tests the cohesive energies of 22 transition metals missed by 0.4 eV per atom on average, and a compound carries its elements' errors in proportion.", "A label such as K1 counts that element's sites, in the structure's order.", "Our list of phases has no other structure of this formula, so none was compared.", "Without a U, the gap in r²SCAN+rVV10 of a compound with moments on an open d shell can be several times too narrow.", "r²SCAN+rVV10 can choose the wrong magnetic order, or give one to a crystal that really has none."], "values": {"formation_energy_eV_per_atom": -0.889, "energy_above_hull_meV_per_atom": 0, "cohesive_energy_eV_per_atom": 3.78, "band_gap_eV": 2.14, "gap_is_direct": false, "least_direct_gap_eV": 2.15, "density_g_per_cm3": 2.26, "volume_Å3_per_atom": 25.7, "magnetic_order": "antiferromagnetic", "kind_of_order_is_decided_in_this_method": true, "net_moment_μB_per_formula_unit": 0.0, "dimensions_of_bonding": 3, "is_polar": false, "nearest_neighbours_Å": {"P–S": 1.97, "Cr–S": 2.38, "K–S": 3.1}, "neighbours": {"K1": "9 S at 3.16 to 3.80 Å", "K2": "6 S at 3.17 to 3.38 Å", "K3": "7 S (6 at 3.10 to 3.40 and 1 at 3.87 Å) [2 more S at 4.10 to 4.19 Å]", "Cr1 and Cr2": "6 S at 2.38 to 2.49 Å [CrS₆ octahedron, angles 81 to 105°]", "P1, P2 and P3": "4 S at 1.97 to 2.12 Å", "S1": "1 P at 2.12 Å, 2 Cr at 2.47 and 2.49 Å and 2 K at 3.40 and 3.64 Å", "S2, S3, S9 and S12": "1 P at 2.04 to 2.06 Å, 1 Cr at 2.40 to 2.41 Å (P–S–Cr 88 to 90°) and 2 K at 3.19 to 3.38 Å", "S4": "1 P at 2.04 Å, 1 Cr at 2.41 Å (P–S–Cr 86°) and 1 K at 3.80 Å", "S5": "1 P at 2.06 Å, 1 Cr at 2.45 Å (P–S–Cr 85°) and 2 K at 3.55 and 3.87 Å", "S6 and S7": "1 P at 1.97 to 1.98 Å and 3 K at 3.10 to 3.48 Å", "S8 and S10": "1 P at 2.04 to 2.05 Å, 1 Cr at 2.38 to 2.40 Å (P–S–Cr 86 to 88°) and 1 K at 3.15 to 3.20 Å", "S11": "1 P at 2.12 Å, 2 Cr at 2.43 and 2.45 Å and 1 K at 3.77 Å"}, "shortest_distances_of_other_pairs_Å": {"Cr–Cr": 3.58, "K–P": 3.77}, "lowest_mixture_of_other_formulas": [{"formula": "K2CrP2S7", "space_group": "C2/m", "share_of_atoms": 0.84, "formation_energy_eV_per_atom": -0.898, "structure_is_by_analogy": true}, {"formula": "KCr5S8", "space_group": "C2/m", "share_of_atoms": 0.07, "formation_energy_eV_per_atom": -1.159, "structure_is_from": "the Materials Project"}, {"formula": "KCrP2S7", "space_group": "C2", "share_of_atoms": 0.055, "formation_energy_eV_per_atom": -0.717, "structure_is_from": "the Materials Project"}, {"formula": "S", "share_of_atoms": 0.035}], "energy_above_that_mixture_meV_per_atom": -14}, "measured": ["Measured at an unlisted temperature: a = 9.733 Å, b = 12.061 Å, c = 19.311 Å and β = 112.65° (Coste et al., Journal of Solid State Chemistry 162, 195, 2001; COD 1525826). The relaxed volume is 1.7% smaller. In the measured cell, the relaxed fractional coordinates put the farthest atom 0.39 Å from its measured place. One Cr atom's nearest P in the measured crystal lies at 2.85 Å, and in the relaxed one those two lie 3.07 Å apart. Either the calculation or the measurement may be at fault, since published coordinates are often much less sure than the cell.", "Measured: volume 25.68 Å³/atom (diffraction).", "Measured: volume 26.15 Å³/atom (diffraction)."], "structure": {"cell": {"a": 9.711, "b": 11.987, "c": 19.288, "beta": 113.69}, "sites": [["K", "4e", 0.1938, 0.1324, 0.1998], ["K", "4e", 0.2786, 0.0723, 0.5455], ["K", "4e", 0.2996, 0.0742, 0.8813], ["Cr", "4e", 0.2394, 0.7249, 0.7911], ["Cr", "4e", 0.2261, 0.7169, 0.6028], ["P", "4e", 0.0268, 0.1801, 0.3522], ["P", "4e", 0.2471, 0.7444, 0.4491], ["P", "4e", 0.4867, 0.6216, 0.7468], ["S", "4e", 0.0621, 0.6553, 0.6667], ["S", "4e", 0.0571, 0.6262, 0.0719], ["S", "4e", 0.0845, 0.6117, 0.2527], ["S", "4e", 0.1156, 0.6492, 0.8669], ["S", "4e", 0.1202, 0.6299, 0.477], ["S", "4e", 0.2476, 0.1714, 0.3877], ["S", "4e", 0.2915, 0.1142, 0.7114], ["S", "4e", 0.3918, 0.6797, 0.4061], ["S", "4e", 0.3827, 0.553, 0.6405], ["S", "4e", 0.3741, 0.684, 0.0507], ["S", "4e", 0.3973, 0.7147, 0.2272], ["S", "4e", 0.3935, 0.5593, 0.8171]], "relaxed_in": "r²SCAN+rVV10", "before_relaxation": {"source": "a measured one from the Crystallography Open Database", "space_group": "P2_1/c", "cell": {"a": 9.733, "b": 12.061, "c": 19.311, "beta": 112.65}, "sites": [["K", "4e", 0.2, 0.1284, 0.203], ["K", "4e", 0.279, 0.0841, 0.551], ["K", "4e", 0.29, 0.1001, 0.886], ["Cr", "4e", 0.218, 0.7272, 0.781], ["Cr", "4e", 0.2227, 0.7207, 0.6046], ["P", "4e", 0.027, 0.1618, 0.354], ["P", "4e", 0.244, 0.7408, 0.462], ["P", "4e", 0.487, 0.6349, 0.746], ["S", "4e", 0.064, 0.6675, 0.665], ["S", "4e", 0.071, 0.628, 0.067], ["S", "4e", 0.091, 0.607, 0.253], ["S", "4e", 0.103, 0.668, 0.876], ["S", "4e", 0.115, 0.609, 0.474], ["S", "4e", 0.247, 0.1703, 0.387], ["S", "4e", 0.286, 0.123, 0.722], ["S", "4e", 0.358, 0.684, 0.399], ["S", "4e", 0.381, 0.56, 0.64], ["S", "4e", 0.383, 0.679, 0.062], ["S", "4e", 0.395, 0.703, 0.233], ["S", "4e", 0.411, 0.582, 0.832]]}}, "notes_on_the_results": {"notes": ["DFT reaches this structure both by itself and after a learned potential has taken the relaxation's first steps. No distortion of lower symmetry was looked for, except any that an order of spins or orbitals brings, so the crystal may be unstable against one.", "Through its 6 S, each Cr shares edges with 1 Cr and 3 P. Through its 4 S, each P shares edges with 2 Cr. That count leaves out K.", "The formation energy is relative to bcc K, antiferromagnetic bcc Cr, black P (measured enthalpies usually start from red P or else from white P, which lies higher) and orthorhombic S₈.", "The relaxed crystal is itself among the listed phases, one from the Materials Project, and the Materials Project or the COD lists a sample in its space group.", "The band gap is indirect, from the zone-boundary point k = (0.5, 0, 0) to the zone-boundary point k = (0, 0, 0.5). The least direct gap lies at the zone-boundary point k = (0.5, 0, 0). Here k is in the reciprocal axes of the conventional cell."], "on_the_method": {"known_error": "On compounds with a large volume per atom in our tests, it missed measured formation enthalpies by 0.06 eV per atom and volumes by 1.7% on average. Its competing phases and elements may have used any of our builds. Put on one zero, their energies agreed within 0.13 meV per atom in nine of ten, but about one magnetic run in fifty ended in another state."}}, "run_times": {"relaxation_and_ground_state": ["The learned potential PET-OMat, first guess at the structure, which DFT may not use (80 atoms): 22 s on 4 vCPUs (AMD EPYC).", "r²SCAN+rVV10 single point, 3 runs (80 atoms, spin-polarised): from 51 s (6 k-points) to 60 s (24 k-points) on 16 vCPUs, summing to 2.7 min.", "r²SCAN+rVV10 relaxation, 3 runs (80 atoms, spin-polarised): from 65 s (4 k-points, 7 steps) to 2.2 min (6 k-points, 7 steps) on 16 vCPUs, summing to 4.5 min.", "r²SCAN+rVV10 single point, 48 runs: from 20 s (80 atoms, 6 k-points, spin-polarised, light settings) to 2.4 min (80 atoms, 24 k-points, spin-polarised) on 16 vCPUs, summing to 33 min.", "r²SCAN+rVV10 single point with band energies, 2 runs (80 atoms, 24 k-points, spin-polarised): 4.7 min (bands at 37 k-points) and 5.6 min (bands at 38 k-points) on 16 vCPUs.", "Together these used 14 vCPU-hours."]}}